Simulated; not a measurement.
{"step": "CH3OH* → CH3O* + H*", "covered_by": "(Cp)*, 3 in the cell, or 1.9 a nm²", "abbreviations": {"Cp": "cyclopentadienyl, C5H5"}, "face": "Rh(111)", "about": "Part of a network of reactions for the thermal atomic layer deposition of Rh on itself. The slab was cut from the crystal at rev-vdW-DF2's lattice (a = 3.811 Å), and is 6.6 Å thick, with its lowest 50% of atoms held. In rev-vdW-DF2's tests of this slab with Cl, CO and an adatom, a finer k-mesh than the energies' moved an energy of adsorption by up to 0.01 eV (0.6%), a wider cell (where the site was the same) by 0.04 eV (2.1%), and more held layers by 0.06 eV (3.0%), where the percentages are of those energies' mean size. The clean slab has no moment in rev-vdW-DF2, but r²SCAN+rVV10 has a magnetic state that is 3 meV an atom lower, which isn't used.", "method": "Plane-wave PAW DFT in our DFT code. rev-vdW-DF2 made the structures and vibrations, from starts that learned potentials proposed, and r²SCAN+rVV10, optB88-vdW and RPBE are single points on those structures. optB88-vdW is close kin to rev-vdW-DF2, so their agreement shows little. RPBE has no dispersion, so it binds large fragments too weakly, to the slab and to each other. A star marks what is adsorbed. Energies are electronic, with no zero-point energy unless they say so. PET-MAD ran with D3 dispersion. The slab is Rh100, with its lowest 50 atoms held, in a cell of 1.57 nm² by 25 Å, with a dipole correction. Its k-mesh is 2×2 shifted for structures and 3×3 for energies, which are extrapolated from a Gaussian smearing of 0.2 eV. Each energy had a search for lower electronic states. rev-vdW-DF2's also tested for a magnet, and the other methods have spin only where it found one. In a bond or a structure the slab's atoms are marked (s) and the layer's (l), and z is from the slab's highest atom under the layer alone. Atoms count as bonded within 1.22 times the sum of their covalent radii plus 0.1 Å, and hollows of different stacking aren't told apart. Wavenumbers are with the slab held still, so by the reduced mass the stretch of a bond to one of its atoms is too low, by up to about half where that atom is much the lighter. The layer is held still too, so the stretch of a heavy atom's bond to one of its light atoms can be several times too low. The layer's copies are spectators, and whatever the equation names is added to them. Every structure has that same count, which stay whole on the slab but are arranged anew, and its energy is taken against the layer alone, as its own search arranged it, which needn't be the lowest way. What is added can squeeze the spectators into the rest of a small cell, which can cost more than on a wide face at this coverage. Only a metal atom that is added, bare or in a complex, may bond to spectators, and not if one of its ligands is their like. Any other bond to one counts as another species, and so as another step. Whether such a layer would form, or last at a process's temperature, isn't tested here. Each reactant and product is at its lowest found, in a cell of its own with the whole layer.", "the_layer_alone_in_rev-vdW-DF2": {"copies_by_their_bonds": {"C to 1 Rh (×5)": 3}}, "search": "The learned potential PET-MAD began 18 scans and 40 guesses with the bonds half made, tried tops in 64 further arrangements of the spectators, and refined the lowest. DFT tried 3 of its lowest paths, and a lower one may exist. Moves between sites, of the spectators too, are taken to be faster than the step.", "known_errors": ["Against 15 barriers of small molecules on Ru, Rh, Ir and NiAl, derived from measurements (three are those of functionals that match molecular beams, one of them RPBE), the mean absolute error was 0.41 eV (46% of the mean size) in rev-vdW-DF2, 0.50 (55%) in r²SCAN+rVV10, 0.35 (39%) in optB88-vdW and 0.16 (18%) in RPBE. On average rev-vdW-DF2 put the 7 from the gas 0.56 eV (77%) too low, the 5 splittings on the surface 0.29 eV (31%) too low and the 3 recombinations 0.28 eV (22%) too high. In rev-vdW-DF2, 29 differences between them of over 0.2 eV (0.87 on average) were 58% off, and 86% had the right sign. So rev-vdW-DF2 missed our pass mark (0.2 eV and 25%, with differences under 50% off and 85% right in sign). RPBE met it. Trends between faces are barely tested. No measured case had a halogen, a precursor or a large ligand, or was on Mo or a silicide.", "That check is of clean faces. Among spectators only two values were checked, water's binding among O on Ru and CO's barrier to burning among O on Rh (with 0.44 of a layer, against the measured 0.5), and the mean absolute error was 0.18 eV (20% of the mean size) in rev-vdW-DF2, 0.33 (37%) in r²SCAN+rVV10, 0.18 (21%) in optB88-vdW and 0.27 (30%) in RPBE. These are too few for a pass.", "A lower arrangement may exist. A fragment that is no step's reactant has seldom had such a start.", "Of 161 random states and tops on covered faces, a search twice as long from another seed found one lower by over 0.1 eV for 29 (18%), by 1.12 eV at most, and only a higher one for 25. It found one for 1 of the 2 that had none.", "In 14 random cases with no spin in the narrower cells, VASP's r²SCAN+rVV10 gave the saddles' heights over their two ends within 0.008 eV of this program's on average (1.0% of their mean size), and 0.04 eV at worst."], "outcome": "The top is a saddle that was converged on DFT's forces, with a negative curvature along its mode. DFT relaxations from its two sides gave the structures before and after it. Those could stop at 0.05 eV/Å, so either may be a shelf and no true minimum.", "top_above_the_reactants_eV": {"covered": {"rev-vdW-DF2": 0.66, "r²SCAN+rVV10": 0.63, "optB88-vdW": 0.7, "RPBE": 0.94, "range": "0.31 eV, 42% of their mean size (0.07 eV without RPBE)"}, "clean": {"rev-vdW-DF2": 0.81, "r²SCAN+rVV10": 0.86, "optB88-vdW": 0.85, "RPBE": 0.93}}, "top_above_the_free_molecule_eV": {"covered": {"rev-vdW-DF2": 0.12, "r²SCAN+rVV10": 0.0, "optB88-vdW": 0.08, "RPBE": 0.94, "range": "0.94 eV, 330% of their mean size (0.12 eV without RPBE)", "signs": "too near zero to tell"}, "clean": {"rev-vdW-DF2": 0.15, "r²SCAN+rVV10": 0.03, "optB88-vdW": 0.15, "RPBE": 0.91}}, "top_above_the_products_eV": {"covered": {"rev-vdW-DF2": 0.78, "r²SCAN+rVV10": 0.93, "optB88-vdW": 0.77, "RPBE": 0.69, "range": "0.24 eV, 30% of their mean size (0.16 eV without RPBE)"}, "clean": {"rev-vdW-DF2": 1.01, "r²SCAN+rVV10": 1.15, "optB88-vdW": 1.0, "RPBE": 0.89}}, "reaction_energy_eV": {"covered": {"rev-vdW-DF2": -0.12, "r²SCAN+rVV10": -0.3, "optB88-vdW": -0.07, "RPBE": 0.26, "range": "0.56 eV, 299% of their mean size (0.23 eV without RPBE)", "signs": "differ, but only by RPBE's"}, "clean": {"rev-vdW-DF2": -0.2, "r²SCAN+rVV10": -0.3, "optB88-vdW": -0.15, "RPBE": 0.04}}, "rise_of_the_top_from_the_clean_face_eV": {"rev-vdW-DF2": -0.04, "r²SCAN+rVV10": -0.03, "optB88-vdW": -0.07, "RPBE": 0.04, "range": "0.11 eV, of values near zero (0.04 eV without RPBE)", "signs": "differ, but only by RPBE's"}, "rates": {"about": "By transition-state theory, at kT/h over the highest in free energy of the top and the two sides, with no tunnelling, diffusion or count of equivalent paths. Where two fragments meet, a constant is per site, and is to be multiplied by both coverages. The adsorbate's atoms vibrate harmonically on a rigid slab, with imaginary modes and those under 50 cm⁻¹ raised to that, which understates the entropy of what is loosely bound. They leave out the layer's own vibrations and the entropy of its arrangements.", "°C": [200, 300, 400], "forward": {"rev-vdW-DF2_zero_point_change_to_the_top_eV": -0.19, "rev-vdW-DF2_prefactor_over_the_top_at_300_°C_per_s": "3.3e+11", "log10_rate_constant_per_s": {"rev-vdW-DF2": [6.5, 7.4, 8.0], "r²SCAN+rVV10": [6.8, 7.7, 8.3], "optB88-vdW": [6.1, 7.1, 7.8], "RPBE": [3.5, 4.9, 5.9], "range": [3.3, 2.8, 2.4], "range_without_RPBE": [0.7, 0.6, 0.5]}}, "backward": {"rev-vdW-DF2_zero_point_change_to_the_top_eV": -0.09, "rev-vdW-DF2_prefactor_over_the_top_at_300_°C_per_s": "1.0e+13", "log10_rate_constant_per_s": {"rev-vdW-DF2": [5.5, 6.9, 7.8], "r²SCAN+rVV10": [4.0, 5.6, 6.7], "optB88-vdW": [5.7, 7.0, 8.0], "RPBE": [6.5, 7.7, 8.6], "range": [2.5, 2.1, 1.9], "range_without_RPBE": [1.7, 1.4, 1.3]}}, "from_the_gas": {"about": "Of an ideal gas that is trapped at every collision, and then either leaves or takes this step, on 15 sites a nm². It assumes a free way to where the path begins, which may be a ready hole in the layer, so the real chance may be orders of magnitude lower.", "collisions_per_site_and_s_at_10_Pa": [14000.0, 13000.0, 12000.0], "log10_chance_per_collision_if_the_way_in_is_free": {"rev-vdW-DF2": [-3.4, -3.4, -3.3], "r²SCAN+rVV10": [-2.2, -2.4, -2.5], "optB88-vdW": [-3.0, -3.1, -3.0], "RPBE": [-12.2, -10.6, -9.5], "range": [10.0, 8.2, 7.0], "range_without_RPBE": [1.2, 1.0, 0.8]}}}, "in_rev-vdW-DF2": {"apart": {"CH3OH*": "no bond to the slab", "CH3O*": "O to 3 Rh", "H*": "H to 3 Rh"}, "along_the_path": {"before": {"eV_against_the_top_on_the_structures_mesh": -0.63, "parting_O5–H6_Å": 0.99, "bonded": "O to 1 Rh"}, "top": {"eV_against_the_top_on_the_structures_mesh": 0.0, "parting_O5–H6_Å": 1.52, "bonded": "O to 1 Rh; H to 1 Rh"}, "after": {"eV_against_the_top_on_the_structures_mesh": -0.55, "parting_O5–H6_Å": 3.28, "bonded": "O to 1 Rh; H to 3 Rh"}}, "at_the_top": {"bonds_to_the_slab_Å": {"O5–Rh(s)": [2.11], "H6–Rh(s)": [1.71]}, "own_bonds_Å": {"C1–H2": 1.12, "C1–H3": 1.11, "C1–H4": 1.11, "C1–O5": 1.41}, "bader_charge_e": -0.32, "bader_charges_e": {"C1": 0.51, "H2": -0.01, "H3": -0.01, "H4": 0.0, "O5": -0.95, "H6": 0.14}, "work_function_eV": {"the_layer_alone": 4.02, "with_it": 4.01}, "wavenumbers_cm-1": "558i 89 96 194 214 267 378 554 925 1032 1112 1114 1384 1399 1406 2728 2881 2924", "to_the_nearest_spectators_Å": ["H3–H(l) 2.38", "O5–H(l) 2.46", "H6–H(l) 3.58"], "structure_Å": "C1 0.00 0.00 2.72; H2 -1.00 0.20 2.26; H3 0.13 -1.10 2.78; H4 0.00 0.42 3.74; O5 1.04 0.59 1.98; H6 0.50 1.78 1.21; Rh(s) 1.10 0.19 -0.08; Rh(s) -0.22 2.56 -0.12; H(l) -0.77 -3.27 2.38; H(l) 3.39 0.00 2.42; H(l) -1.23 4.65 2.47"}}, "notes": ["CH3OH* is bound differently on the clean face (O to 1 Rh), so the two faces' values are of unlike states.", "Some of the clean face's values are from a cell of another width."], "doubts": ["The barrier to getting through the layer from the gas has no estimate here, and may be what limits this step."], "run_times": ["a search for a fragment's layers with the learned potential PET-MAD (160 atoms): 1,438 s on 16 vCPUs (AMD EPYC).", "anneals by molecular dynamics, and relaxations with a learned potential, and not DFT (130 atoms): 100 s on one shared H100.", "relaxations with a learned potential, and not DFT (130 atoms): 1 s on one shared H100.", "rev-vdW-DF2 relaxation of a slab in our DFT code, 4 runs (130 atoms): 118 to 147 s each on 16 vCPUs (AMD EPYC).", "rev-vdW-DF2 single point on a slab in our DFT code, with a search for lower electronic states, 3 runs (130 to 136 atoms): 117 to 2,491 s each on 16 vCPUs (AMD EPYC, Intel Xeon).", "a search for a fragment's poses with the learned potential PET-MAD (106 atoms): 303 s on 16 vCPUs (AMD EPYC).", "a search for a step's saddles with the learned potential PET-MAD, 2 runs (106 to 136 atoms): 1,226 to 1,304 s each on 16 vCPUs (Intel Xeon).", "a search for a fragment's poses among spectators with the learned potential PET-MAD (136 atoms): 1,036 s on 16 vCPUs (Intel Xeon).", "rev-vdW-DF2 search for a saddle and its ends in our DFT code, with the learned potential PET-MAD choosing the steps (136 atoms): 1,677 s on 16 vCPUs (AMD EPYC).", "r²SCAN+rVV10 single point on a slab in our DFT code, with a search for lower electronic states, 2 runs (130 to 136 atoms): 287 to 714 s each on 16 vCPUs (AMD EPYC, Intel Xeon).", "optB88-vdW single point on a slab in our DFT code, with a search for lower electronic states, 2 runs (130 to 136 atoms): 89 to 191 s each on 16 vCPUs (AMD EPYC, Intel Xeon).", "RPBE single point on a slab in our DFT code, with a search for lower electronic states, 2 runs (130 to 136 atoms): 79 to 97 s each on 16 vCPUs (AMD EPYC).", "rev-vdW-DF2 force constants of an adsorbate by finite differences in our DFT code (136 atoms): 2,071 s on 16 vCPUs (Intel Xeon)."]}